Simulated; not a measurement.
{"formula": "CdZnGe2P4", "space_group": "I-4", "property": "point defect", "of": {"defect": "P vacancy"}, "method": {"name": "HSE06 supercell at one k-point, with the atoms held where r²SCAN left them after a search in PBEsol, and corrected for its size", "program": "VASP 6.6.1, with our DFT code for the band gap and the permittivities, and pydefect 0.10.1 for the correction", "known_error": "Seven anion vacancies' levels were 0.5 eV from measured ones on average."}, "notes": ["Charges from +3 to −3 were calculated, in a supercell of 48 atoms whose images lie 10.4 Å apart. There, at one mean-value k-point, away from Γ, VASP relaxed 20 defect structures with PBEsol, and then, with r²SCAN, the best at each charge that the defect held. A relaxation stops, often at its first step in the second functional, once it is predicted to gain under 4 meV more in the first or 8 meV in the second, and that gain is counted. One that runs out of steps may have up to 50 meV left. The size correction (after Kumagai and Oba) uses a static permittivity of 12.8 to 12.9 by axis.", "The remaining notes are on the crystal's structure and ground state.", "The gap in r²SCAN is typically 20 to 30% too narrow, by our tests."], "values": {"host_band_gap_eV": 1.84, "stable_charges": [1, 0, -1], "transition_levels": [{"charges": "+1/0", "above_valence_band_eV": 0.49, "below_conduction_band_eV": 1.36}, {"charges": "0/-1", "above_valence_band_eV": 0.75, "below_conduction_band_eV": 1.09}]}, "structure": {"cell": {"a": 5.594, "c": 10.817}, "sites": [["Cd", "2a", 0, 0, 0], ["Zn", "2c", 0, 0.5, 0.25], ["Ge", "2b", 0, 0, 0.5], ["Ge", "2d", 0, 0.5, 0.75], ["P", "8g", 0.2311, 0.2379, 0.6302]], "relaxed_in": "r²SCAN", "starting_structure": "a calculated one from the Open Quantum Materials Database"}, "ground_state": {"method": "r²SCAN", "program": "our DFT code", "energy_above_hull_meV_per_atom": 12, "magnetic_order": "none"}, "notes_on_the_results": {"notes": ["VASP then ran HSE06 on seven of the defect's structures and on the perfect cell, with the atoms held. Those are the states that were stable in r²SCAN or might become so, and the hybrid hasn't tested any other charge. The valence-band top is the perfect cell's highest level, moved by r²SCAN's step from its k-point to the true top, and the gap of 1.8 eV is HSE06's by our DFT code.", "As the Fermi level rises through the gap, the defect's charge goes from +1 to 0, then −1. (+1/0) lies 0.49 eV above the valence-band top and 1.36 eV below the conduction-band bottom. (0/−1) lies 0.75 eV above the valence-band top and 1.09 eV below the conduction-band bottom.", "Counting from the valence-band top, the study from r²SCAN's energies, in the same gap, has (+1/0) at 0.47 eV; (0/−1) at 0.75 eV.", "At a charge of +1, its 2 nearest Ge (at first 2.34 Å away) move by up to 0.2 Å outwards and 0.3 Å inwards, its nearest Zn (at first 2.39 Å away) moves about 0.45 Å outwards, and its nearest Cd (at first 2.53 Å away) moves about 0.5 Å inwards. At a charge of 0, with one unpaired electron and 54% of the atoms' spin on two Ge and one P, its 2 nearest Ge (at first 2.34 Å away) move about 0.2 Å inwards, its nearest Zn (at first 2.39 Å away) moves about 0.45 Å outwards, and its nearest Cd (at first 2.53 Å away) moves about 0.55 Å inwards. At a charge of −1, its 2 nearest Ge (at first 2.34 Å away) move about 0.25 Å inwards, its nearest Zn (at first 2.39 Å away) moves about 0.45 Å outwards, and its nearest Cd (at first 2.53 Å away) moves about 0.8 Å inwards."]}, "run_times": {"this_property": ["Our DFT code, r²SCAN single point (8 atoms, 4×4×4 k-mesh): 5 s on 4 vCPUs (Intel Xeon 6975P-C).", "Our DFT code, HSE06 single point with band energies (8 atoms, 5×5×5 k-mesh, bands at 2 k-points): 71 s on 16 vCPUs (AMD EPYC).", "Our DFT code, r²SCAN single point with band energies (8 atoms, 128 k-points, bands at 4 k-points): 6 s on 4 vCPUs (AMD EPYC).", "Our DFT code, r²SCAN DFPT Γ-point phonons, permittivity and Born charges with their ground state (8 atoms, 128 k-points, 9×9×9 k-mesh for the density and further k-points of its own for the field's response): 1.7 min on 16 vCPUs (AMD EPYC).", "pydefect, finite-size charge corrections, 30 runs: 2 to 3 s each on 4 vCPUs, summing to 71 s.", "Its runs, timed or not, include those on the perfect crystal, and the semilocal search for the defect's structures."]}}